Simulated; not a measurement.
{"formula": "InGeO3", "space_group": "P-31m", "property": "Bader charges", "method": {"name": "r²SCAN, with Bader's analysis of the density", "program": "our DFT code", "known_error": "In our tests on over 100 crystals, our DFT code's and VASP's mean charges of an element differed by 0.01 e in the median, and by about 0.3 e at most, in perchlorates, where our DFT code's match a calculation with all the electrons."}, "notes": ["A Bader charge is not an oxidation state: in a salt it's usually smaller, and in an alloy it also counts how the atoms share the space.", "Our own script averages the atoms' charges, and gives any maximum of the density on a bond between two like atoms of a non-metal or metalloid to those atoms.", "The remaining notes are on the crystal's structure and ground state.", "The gap of an oxide of Zn, Cd, In or tetravalent Sn in r²SCAN is often half the real one."], "values": {"mean_charges_e": {"In": 2.0, "Ge": 1.87, "O": -1.29}, "mean_basin_volumes_Å3": {"In": 11.4, "Ge": 12.3, "O": 15.9}}, "structure": {"cell": {"a": 5.316, "c": 5.959}, "sites": [["In", "2c", "1/3", "2/3", 0], ["Ge", "2e", 0, 0, 0.2967], ["O", "6k", 0.317, 0, 0.1973]], "relaxed_in": "r²SCAN", "starting_structure": "a calculated one from the Alexandria database"}, "ground_state": {"method": "r²SCAN", "program": "our DFT code", "energy_above_hull_meV_per_atom": 82, "magnetic_order": "none"}, "notes_on_the_results": {"notes": ["The basins leave out 2% of the cell, where the density is under 0.001 electrons per bohr³."]}, "run_times": {"this_property": ["Our DFT code, r²SCAN single point with Bader charges (10 atoms, 7×7×7 k-mesh): 12 s on 4 vCPUs (AMD EPYC)."]}}